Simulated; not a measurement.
{"formula": "BaTe3O7", "space_group": "P2_1/c", "property": "refractive index and optical absorption", "method": {"name": "r²SCAN by independent particles, moved to HSE06's gap, without excitons, local fields, phonons or spin–orbit coupling", "program": "dft", "known_error": "In our tests on 54 crystals with direct gaps over 1.2 eV, it missed the refractive index measured below the gap by 3% on average, while Abbe numbers were about a quarter too high, and absorption near the edge was often only half the measured."}, "notes": ["If p, d or f levels of Te form a band edge, spin–orbit coupling mixes them, which can brighten a weak or forbidden transition, though not one that parity forbids, and can shrink the spread between polarisations.", "Coordinates of k are in the reciprocal axes of the conventional cell.", "The remaining notes are on the crystal's structure and ground state.", "The gap in r²SCAN is typically 20 to 30% too narrow, by our tests."], "structure": {"cell": {"a": 10.303, "b": 5.29, "c": 15.704, "beta": 121.15}, "sites": [["Ba", "4e", 0.0803, 0.2404, 0.3949], ["Te", "4e", 0.2356, 0.2281, 0.2079], ["Te", "4e", 0.3129, 0.7399, 0.1066], ["Te", "4e", 0.4235, 0.6952, 0.9074], ["O", "4e", 0.063, 0.2145, 0.7118], ["O", "4e", 0.1585, 0.5236, 0.0961], ["O", "4e", 0.1585, 0.0285, 0.0886], ["O", "4e", 0.2441, 0.7293, 0.4725], ["O", "4e", 0.2569, 0.6279, 0.7692], ["O", "4e", 0.3959, 0.1456, 0.4343], ["O", "4e", 0.4198, 0.1156, 0.6202]], "relaxed_in": "r²SCAN", "starting_structure": "a measured one from the Crystallography Open Database"}, "values": {"refractive_index_at_long_wavelengths": 2.04, "electronic_permittivity": 4.18, "refractive_index_at_589_nm": 2.1, "refractive_index_at_589_nm_by_polarisation": {"at 47° from a": 2.06, "along b": 2.09, "at 16° from c": 2.17}, "birefringence_at_long_wavelengths": 0.097, "birefringence_at_589_nm": 0.109, "abbe_number": 25, "onset_of_direct_absorption_at_1_per_μm_eV": 4.45, "onset_above_band_gap_eV": 0.03, "onset_of_direct_absorption_at_10_per_μm_eV": 4.8, "direct_absorption_at_589_nm_per_μm": 0, "efficiency_of_an_ideal_solar_cell_0.5_μm_thick_by_direct_absorption_percent": 0.0}, "ground_state": {"method": "r²SCAN", "program": "dft", "energy_above_hull_meV_per_atom": 0, "magnetic_order": "none"}, "notes_on_the_results": {"notes": ["Every transition is moved up by 0.77 eV, which makes the least direct gap 4.45 eV, as in HSE06. The band gap in HSE06 is 4.42 eV, and without phonons nothing is absorbed between the two.", "The transition across r²SCAN's least direct gap, at a point near k = (0.08, 0.36, −0.08), is weak: its Kane energy 2|p|²/m is 0.16 eV, as a mean over polarisations. The first transition at that point whose mean Kane energy is 1 eV or more lies 0.78 eV higher.", "Some polarisation reaches 1 per μm at 4.45 eV, and at 4.68 eV all of them do, a spread of 0.23 eV. The first polarisation lies along b and the last at 59° from c, 90° apart.", "Up to 11 eV, the mean ε₂, smoothed by 0.1 eV, has a peak of 5.7 at 6.4 eV.", "The onsets share the error of HSE06's gap. In our tests on crystals other than halides to which it gave 4 to 6 eV, HSE06 missed 14 measured band gaps by 0.4 eV on average, nearly always too narrow, and 28 edges of absorption by as much, either way."]}, "run_times": {"this_property": ["HSE06 single point with band energies (44 atoms, 8 k-points, bands at 7 k-points): 41 s on 32 vCPUs (AMD EPYC).", "r²SCAN single point with independent-particle optics, 2 runs (44 atoms, 24 k-points): 42 s (1 k-point for the optics, 101 empty bands) and 13 min (168 empty bands, k·p interpolation between the k-points) on 16 vCPUs (AMD EPYC).", "Together these used 4.1 vCPU-hours."]}}